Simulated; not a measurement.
{"formula": "Cu3Au12In", "space_group": "P4/mmm", "property": "relaxed structure and formation energy", "method": {"name": "r²SCAN", "program": "dft", "known_error": "On alloys and other crystals with few anions or none in our tests, it missed measured formation enthalpies by 0.05 eV per atom and volumes by 1.5% on average. Its competing phases and elements may have used any of our builds. Put on one zero, their energies agreed within 0.13 meV per atom in nine of ten, but about one magnetic run in fifty ended in another state."}, "notes": ["A learned potential took the relaxation's first steps, and DFT finished it. No distortion of lower symmetry was looked for, except any that an order of spins or orbitals brings, so the crystal may be unstable against one.", "The values with spin–orbit coupling rest on a further run, with no atom moved. All the others leave it out.", "The hull is built from a list of measured and predicted phases of these elements, in the same method. Most of those were relaxed by a learned potential and then loosely by DFT, which in a few left the potential's cell as it was.", "In our tests the cohesive energies of 22 transition metals missed by 0.4 eV per atom on average, and a compound carries its elements' errors in proportion.", "The states at the Fermi level are averaged over about 0.1 eV.", "A label such as Cu1 counts that element's sites, in the structure's order.", "The formation energy is relative to fcc Cu, fcc Au and tetragonal In.", "Our list of phases has no other structure of this formula, so none was compared."], "structure": {"cell": {"a": 4.067, "c": 16.155}, "sites": [["Cu", "1a", 0, 0, 0], ["Cu", "2g", 0, 0, 0.2422], ["Au", "1c", 0.5, 0.5, 0], ["Au", "1d", 0.5, 0.5, 0.5], ["Au", "2h", 0.5, 0.5, 0.2428], ["Au", "4i", 0, 0.5, 0.1212], ["Au", "4i", 0, 0.5, 0.3648], ["In", "1b", 0, 0, 0.5]], "relaxed_in": "r²SCAN", "before_relaxation": {"source": "a calculated one from the Alexandria database", "space_group": "P4/mmm", "cell": {"a": 4.139, "c": 16.185}, "sites": [["Cu", "1a", 0, 0, 0], ["Cu", "2g", 0, 0, 0.2409], ["Au", "1c", 0.5, 0.5, 0], ["Au", "1d", 0.5, 0.5, 0.5], ["Au", "2h", 0.5, 0.5, 0.2424], ["Au", "4i", 0, 0.5, 0.121], ["Au", "4i", 0, 0.5, 0.3645], ["In", "1b", 0, 0, 0.5]]}}, "values": {"formation_energy_eV_per_atom": -0.041, "energy_above_hull_meV_per_atom": 20, "cohesive_energy_eV_per_atom": 3.49, "band_gap_eV": 0.0, "states_at_fermi_level_per_eV_per_atom": 0.31, "unenhanced_sommerfeld_coefficient_mJ_per_K2_per_mol_of_atoms": 0.72, "density_g_per_cm3": 16.59, "volume_Å3_per_atom": 16.7, "magnetic_order": "none", "formation_energy_with_spin_orbit_eV_per_atom": -0.05, "band_gap_with_spin_orbit_eV": 0.0, "states_at_fermi_level_with_spin_orbit_per_eV_per_atom": 0.32, "dimensions_of_bonding": 3, "is_polar": false, "nearest_neighbours_Å": {"Au–Au": 2.82, "Cu–Au": 2.82, "Au–In": 2.88}, "neighbours": {"Cu1 and Cu2": "12 Au at 2.82 to 2.88 Å [cuboctahedron]", "Au1 and Au3": "8 Au at 2.82 to 2.83 Å and 4 Cu at 2.88 Å [cuboctahedron]", "Au2": "4 In at 2.88 Å and 8 Au at 2.98 Å [cuboctahedron]", "Au4": "4 Cu at 2.82 Å and 8 Au (2 at 2.82, 2 at 2.83 and 4 at 2.88 Å) [cuboctahedron]", "Au5": "8 Au (2 at 2.83, 4 at 2.88 and 2 at 2.98 Å), 2 Cu at 2.84 Å and 2 In at 2.98 Å [cuboctahedron]", "In": "12 Au (4 at 2.88 and 8 at 2.98 Å) [cuboctahedron]"}, "shortest_distances_of_other_pairs_Å": {"Cu–Cu": 3.91}, "lowest_mixture_of_other_formulas": [{"formula": "CuAu2", "space_group": "I4/mmm", "share_of_atoms": 0.562, "formation_energy_eV_per_atom": -0.046, "structure_is_from": "Alexandria"}, {"formula": "Au5In", "space_group": "R32", "share_of_atoms": 0.375, "formation_energy_eV_per_atom": -0.095, "structure_is_from": "Alexandria"}, {"formula": "Au", "share_of_atoms": 0.062}], "energy_above_that_mixture_meV_per_atom": 20}, "notes_on_the_results": {"notes": ["The relaxed crystal is itself among the listed phases, one from Alexandria.", "No lower state came from starting with parallel spins."]}, "run_times": {"relaxation_and_ground_state": ["The learned potential PET-MAD, first guess at the structure, which DFT may not use (16 atoms): 14 s on 4 vCPUs (AMD EPYC).", "r²SCAN single point, 4 runs (16 atoms): from 19 s (32 k-points, spin-polarised) to 37 s (144 k-points, spin-polarised, light settings) on 4 vCPUs (Intel Xeon), summing to 1.9 min.", "r²SCAN single point (16 atoms, 768 k-points): 26 s on 16 vCPUs (Intel Xeon).", "r²SCAN relaxation (16 atoms, 243 k-points, 6 steps): 16 s on 16 vCPUs (Intel Xeon).", "r²SCAN single point with band energies (16 atoms, 196 k-points, bands at 103 k-points): 16 s on 16 vCPUs (AMD EPYC).", "r²SCAN single point with density of states (16 atoms, 98 k-points, 784-point k-mesh for the density of states): 15 s on 16 vCPUs (AMD EPYC).", "r²SCAN+SOC single point with density of states (16 atoms, 98 k-points, 784-point k-mesh for the density of states): 56 s on 16 vCPUs (Intel Xeon).", "Together these used 43 vCPU-minutes."]}}